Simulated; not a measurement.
{"formula": "Pd2AgCd3", "space_group": "P4/mmm", "property": "plasma frequency and Fermi velocity", "method": {"name": "r²SCAN", "program": "The DFT code and BoltzTraP2 26.3.1", "known_error": "In our tests on 28 metals, its plasma frequencies missed the measured ones by 13% in the median and were mostly too high, most of all in the magnets Fe and FeSn, at 1.7 and 2.6 times the measured."}, "notes": ["BoltzTraP2 interpolated the bands from 462 irreducible k-points. The sums over the Fermi surface are at 300 K, without spin–orbit coupling. The plasma frequency is Drude's, unscreened. All electrons are taken to have one mean free path λ, which isn't calculated. Correlations that make electrons heavier are left out."], "values": {"plasma_frequency_eV": 7.31, "rms_fermi_velocity_1e5_m_per_s": 10.7, "resistivity_times_mean_free_path_1e-16_ohm_m2": 10.8, "lowest_plasma_frequency_eV": 6.78, "highest_plasma_frequency_eV": 8.28, "resistivity_times_mean_free_path_along_best_axis_1e-16_ohm_m2": 9.54, "resistivity_times_mean_free_path_along_worst_axis_1e-16_ohm_m2": 11.5}, "structure": {"cell": {"a": 3.055, "c": 11.281}, "sites": [["Pd", "2g", 0, 0, 0.3392], ["Ag", "1a", 0, 0, 0], ["Cd", "1d", 0.5, 0.5, 0.5], ["Cd", "2h", 0.5, 0.5, 0.1788]], "relaxed_in": "r²SCAN", "starting_structure": "a calculated one from the Alexandria database"}, "ground_state": {"method": "r²SCAN", "program": "dft", "energy_above_hull_meV_per_atom": 4, "magnetic_order": "none"}, "notes_on_the_results": {"notes": ["The plasma frequency is 6.78 eV in the ab plane and 8.28 along c, with a root mean square of 7.31. On their own k-mesh, these sums have 0.31 states per eV and atom at the Fermi level.", "The resistivity times λ is 11.5 × 10⁻¹⁶ Ω m² in the ab plane and 9.54 along c, with a harmonic mean of 10.8."]}, "run_times": {"this_property": ["r²SCAN single point with band energies, 4 runs (6 atoms, 486 k-points): from 22 s (bands at 84 k-points) to 42 s (bands at 320 k-points) on 4 vCPUs (Intel Xeon), summing to 2.2 min.", "r²SCAN single point with band energies (6 atoms, 486 k-points, bands at 462 k-points): 12 s on 16 vCPUs (Intel Xeon).", "BoltzTraP2, band interpolation and Boltzmann transport, 3 runs (6 atoms, 6 bands): from 14 s (180 irreducible k-points) to 18 s (462 irreducible k-points) on 4 vCPUs (AMD EPYC), summing to 48 s.", "Together these used 15 vCPU-minutes."]}}